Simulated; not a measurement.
{"formula": "Sr3PdSn3Ge2", "space_group": "P-62m", "property": "electric field gradients and quadrupole couplings", "method": {"name": "r²SCAN", "program": "our DFT code", "known_error": "In our tests on 74 crystals, 83 quadrupole couplings of various elements lay typically 10% from the measured ones, and within 25% four times in five, though small ones can be far off."}, "notes": ["The gradients are for atoms at rest. Vzz is the tensor's principal value of largest size. A coupling is the size of eQVzz/h, for the isotope's tabulated quadrupole moment Q (Stone, IAEA, INDC(NDS)-0833, 2021).", "Spin–orbit coupling is left out, which can move the gradients at and beside Sn. In our tests it moved some heavy elements' by next to nothing, and Bi's in Bi₂Se₃ by over half.", "The gradient at Pd is what is left of large parts that cancel. In our repeats of gradients over 0.3 × 10²¹ V/m² that passed our other checks, our DFT code's and VASP's sizes differed by over a quarter at 3 of 36 sites of Pd and 12 of 55 of Pt."], "caution": "Some of these results are doubtful; see the notes after them.", "values": {"sites": {"Sr": {"Vzz_1e21_V_per_m2": -1.39, "asymmetry": 0.75, "isotope": "87Sr", "quadrupole_coupling_size_MHz": 10.3, "highest_NQR_line_MHz": 1.63}, "Pd": {"Vzz_1e21_V_per_m2": 0.88, "asymmetry": 0.0, "isotope": "105Pd", "quadrupole_coupling_size_MHz": 14.1, "highest_NQR_line_MHz": 4.22}, "Sn": {"Vzz_1e21_V_per_m2": -13.8, "asymmetry": 0.27}, "Ge": {"Vzz_1e21_V_per_m2": -19.5, "asymmetry": 0.0, "Vzz_axis": "along c", "isotope": "73Ge", "quadrupole_coupling_size_MHz": 92.3, "highest_NQR_line_MHz": 15.4}}}, "structure": {"cell": {"a": 7.7, "c": 4.589}, "sites": [["Sr", "3f", 0.4107, 0, 0], ["Pd", "1a", 0, 0, 0], ["Sn", "3g", 0.7617, 0, 0.5], ["Ge", "2d", "1/3", "2/3", 0.5]], "relaxed_in": "r²SCAN", "starting_structure": "a calculated one from the Alexandria database"}, "ground_state": {"method": "r²SCAN", "program": "our DFT code", "energy_above_hull_meV_per_atom": 62, "magnetic_order": "none"}, "notes_on_the_results": {"notes": ["By Löwdin's projections, Ge's p orbital along the axis of Vzz holds 1.23 electrons, and the two across it 0.84 each on average. These counts move charge from anions to cations, so they compare only between sites with like neighbours, and to about 0.03 electron. In our tests such counts followed large changes of a gradient, but not always those of about 10%.", "At Sr, Pd and Sn, a coarser mesh of k-points may change the gradient by up to a quarter, or by 0.04 × 10²¹ V/m² where it is small."]}, "run_times": {"this_property": ["Our DFT code, r²SCAN single point with electric field gradients (9 atoms, 2,178 k-points): 21 s on 16 vCPUs (AMD EPYC).", "Our DFT code, r²SCAN single point with electric field gradients (9 atoms, 1,134 k-points): 59 s on 4 vCPUs (AMD EPYC).", "Our DFT code, r²SCAN single point (9 atoms, 539 k-points): 42 s on 4 vCPUs (AMD EPYC).", "Together these used 12 vCPU-minutes."]}}